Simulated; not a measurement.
{"formula": "Ba2MgBiSb", "space_group": "Cmc2_1", "property": "point defect", "of": {"defect": "interstitial H"}, "method": {"name": "r²SCAN+rVV10 supercell at one k-point, searched from several starting structures in PBEsol, corrected for its size, and set against HSE06's band edges", "program": "VASP 6.6.1, with our DFT code for the band edges and the permittivity, and pydefect 0.10.1 for the correction", "known_error": "Hydrogen's levels were 0.07 eV from measured ones on average in eight semiconductors; formation energies were 0.5 eV off for Schottky and Frenkel pairs, nearly all in halides, and a like calculation of neutral oxygen vacancies was 0.8 eV off."}, "notes": ["Charges from +1 to −1 were calculated, in a supercell of 50 atoms whose images lie 12.8 Å apart. There, at one mean-value k-point, away from Γ, VASP relaxed eleven defect structures with PBEsol, and then, with r²SCAN+rVV10, the best at each charge that the defect held. A relaxation stops, often at its first step in the second functional, once it is predicted to gain under 4 meV more in the first or 8 meV in the second, and that gain is counted. One that runs out of steps may have up to 50 meV left. The size correction (after Kumagai and Oba) uses a static permittivity of 15.3 to 15.9 by axis.", "H₂ is taken as no richer than at 1000 K and 1 bar, and all else is at 0 K.", "Only its likeliest places were calculated, so a lower one may have been missed. Only the nearest neighbours are listed, so longer bonds may be left out.", "The remaining notes are on the crystal's structure and ground state.", "The ground state's two gaps alone don't show whether spin–orbit coupling has inverted the bands.", "Without spin–orbit coupling, the gap in r²SCAN+rVV10 of a compound of Pb, Bi or Po can be far wider than the real one, as it is in PbTe and Bi₂Te₃.", "With spin–orbit coupling a gap in r²SCAN+rVV10 is usually too narrow, unless the bands are inverted, so it needn't be nearer the real one than the gap without."], "caution": "Some of these results are doubtful; see the notes after them.", "values": {"host_band_gap_eV": 1.19, "stable_charges": [1, -1], "transition_levels": [{"charges": "+1/-1", "above_valence_band_eV": 0.42, "below_conduction_band_eV": 0.77}], "formation_energy_with_fermi_level_at_valence_band_top_eV": {"+1": 0.89, "-1": 1.74}, "formation_energy_with_fermi_level_in_mid_gap_eV": 1.14, "growth_for_these_energies": {"favours_the_defect": "most", "chemical_potentials_from_elements_at_0_K_eV": {"H": -0.71}, "in_equilibrium_with": ["H₂ gas at 1000 K and 1 bar"]}}, "structure": {"cell": {"a": 4.957, "b": 18.597, "c": 8.423}, "sites": [["Ba", "4a", 0, 0.033, 0], ["Ba", "4a", 0, 0.2022, 0.3171], ["Mg", "4a", 0, 0.4085, 0.145], ["Bi", "4a", 0, 0.1693, 0.7258], ["Sb", "4a", 0, 0.44, 0.7946]], "relaxed_in": "r²SCAN+rVV10", "starting_structure": "a calculated one from the Open Quantum Materials Database"}, "ground_state": {"method": "r²SCAN+rVV10", "program": "our DFT code", "energy_above_hull_meV_per_atom": 5, "magnetic_order": "none"}, "notes_on_the_results": {"notes": ["Aligned by the mean electrostatic potential, HSE06's valence-band top lies 0.17 eV below r²SCAN+rVV10's, and its conduction-band bottom 0.10 eV above r²SCAN+rVV10's, whose gap is 0.92 eV with the supercell's settings. These values leave out spin–orbit coupling, which narrows the ground state's gap by 0.30 eV. Unless it is said below, a deep level stays put while those edges move, so its depth changes by that edge's shift.", "The level (+1/−1) takes more than one electron at once (negative U), and there the charge 0 lies 0.40 eV higher by a hydrogen-like estimate.", "At a charge of +1, it has 1 Sb at 1.79 Å. At a charge of −1, it has 1 Mg at 1.93 Å and 2 Ba at 2.73 Å.", "Another form of this crystal is 1 meV per atom lower, so this one may be unstable to a distortion that this supercell can't hold."]}, "run_times": {"this_property": ["Our DFT code, r²SCAN single point, 2 runs (10 atoms): 15 s (24 k-points) and 37 s (144 k-points) on 4 vCPUs (AMD EPYC).", "Our DFT code, r²SCAN single point with band energies, 2 runs (10 atoms, 24 k-points): 18 s (bands at 9 k-points) and 37 s (bands at 47 k-points) on 4 vCPUs (AMD EPYC).", "Our DFT code, HSE06 single point with band energies (10 atoms, 48 k-points, bands at 2 k-points): 1.8 min on 32 vCPUs (AMD EPYC).", "Our DFT code, r²SCAN single point with band energies (10 atoms, 48 k-points, bands at 4 k-points): 18 s on 4 vCPUs (AMD EPYC).", "Our DFT code, r²SCAN DFPT Γ-point phonons, permittivity and Born charges with their ground state (10 atoms, 60 k-points, 225-point k-mesh for the density and further k-points of its own for the field's response): 2.5 min on 16 vCPUs (AMD EPYC).", "pydefect, finite-size charge corrections, 11 runs: 1 to 2 s each on 4 vCPUs (AMD EPYC), summing to 18 s.", "Its runs, timed or not, include those on the perfect crystal, and any on an element, but not those behind its hull of competing phases."]}}